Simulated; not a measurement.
{"material": "GaN with B on 6.25% of the cation sites, stress-free", "series": ["GaN with n B on cation sites, in a cell of 48 formula units, stress-free: the number n changes"], "method": "Plane-wave PAW DFT in our DFT code, with static nuclei, in a neutral periodic cell of 48 formula units, Ga45B3N48. Structures were searched with the learned potential PET-MAD, which also proposed the steps, and relaxed on r²SCAN+rVV10's forces at the k-point (¼, ¼, ¼). Values in r²SCAN, PBEsol and LDA are each relaxed again in that functional, on its own lattice, and HSE06's are single points on the r²SCAN+rVV10 structures. Energies, gaps and charges are taken on four k-points that include Γ, after a search for lower electronic states, which also tries spin in the main method, and in the others if the gap is narrow. A gap is between the last filled and the first empty level there, a defect's included. The smooth cutoff is centred at 570 eV, or 510 eV in HSE06. The cell's size and c/a are free, and it keeps its hexagonal or cubic shape. The cations are in one fixed quasi-random arrangement. Coordinations are Hoppe's effective ones, with their weighted bond lengths. The layered structure is the wurtzite's own cell, relaxed with each column's mean buckling held at zero, so it needn't be a minimum. Rock salt and zinc blende have a quasi-random arrangement of their own. Two cells' levels are lined up by the mean electrostatic potential at their N atoms. There is no vibrational, surface or interface energy.", "known_errors": ["The checks against measurements give mean differences, for r²SCAN+rVV10 unless another method is named. Our marks were set beforehand. A value's is in brackets, and changes between compositions or stresses have to be within 50% of their size, with 80% going the right way.", "The lattice constant a, against AlScN and GaScN films: 0.8% off on 13 values (mark 1%); the changes are 31% off; 9 of 9 go the right way. This met our marks.", "The ratio c/a, against AlScN, AlBN, GaScN and ZnMgO films: 0.9% off on 20 values (mark 1.5%); the changes are 33% off; 12 of 12 go the right way. This met our marks.", "The HSE06 gap, against AlScN, AlBN, AlYN and ZnMgO films: 12% off on 13 values (mark 10%); the changes are 39% off; 7 of 8 go the right way. This missed our marks.", "The dopant's share past which rock salt is lower than wurtzite, against where it first appears in films: 33% off on 4 values (mark 25%). This missed our marks. It's 49% against 35 to 40% in AlScN, 37% against 58% in ZnMgO, and 19% against 30% in AlCrN.", "Other dopants weren't checked, nor the effects of vacancies or strain.", "VASP's r²SCAN+rVV10 differs by 1% on 7 energies (of 339 meV per formula unit on average).", "In undoped crystals, on 33 energies (of 350 meV per formula unit on average), the differences from the RPA are 3% for r²SCAN+rVV10, 5% for r²SCAN, 9% for PBEsol, 6% for LDA and 4% for HSE06.", "A doped cell's stress-free phases are searched twice, the second time harder. So a lower form may remain.", "Another quasi-random arrangement of the dopants changed 36 energies between phases by 5% on average, and 27 meV per formula unit at most."], "energy_over_the_wurtzite_phase_meV_per_formula_unit": {"layered hexagonal (held flat)": {"r²SCAN+rVV10": 454.1, "r²SCAN": 451.4, "PBEsol": 437.8, "LDA": 459.1, "HSE06": 449.5, "methods_agree_on_the_sign": "yes"}, "zinc blende": {"r²SCAN+rVV10": 12.0, "r²SCAN": 12.4, "PBEsol": 10.6, "LDA": 9.7, "HSE06": 17.2, "methods_agree_on_the_sign": "yes"}}, "lowest_of_these": {"r²SCAN+rVV10": "wurtzite", "r²SCAN": "wurtzite", "PBEsol": "wurtzite", "LDA": "wurtzite", "HSE06": "wurtzite"}, "changes": {"from": "GaN, stress-free", "the layered hexagonal (held flat) phase's energy over the wurtzite phase's, in meV per formula unit": {"r²SCAN+rVV10": -36.1, "r²SCAN": -44.0, "PBEsol": -30.3, "LDA": -27.9, "HSE06": -40.2, "methods_agree_on_the_sign": "yes"}, "the zinc blende phase's energy over the wurtzite phase's, in meV per formula unit": {"r²SCAN+rVV10": -1.7, "r²SCAN": -1.6, "PBEsol": -1.0, "LDA": -1.1, "HSE06": -1.7, "methods_agree_on_the_sign": "too close to tell"}, "the wurtzite phase's gap, in eV": {"r²SCAN+rVV10": 0.16, "r²SCAN": 0.16, "PBEsol": 0.16, "LDA": 0.16, "HSE06": 0.17, "methods_agree_on_the_sign": "yes"}, "the wurtzite phase's last filled and first empty levels, in eV": {"HSE06": [0.04, 0.2]}}, "phases": {"wurtzite": {"search": "PET-MAD relaxed 51 starts, of which 51 kept this phase, and r²SCAN+rVV10 refined 2.", "r²SCAN+rVV10": {"a_A": 3.137, "c_A": 5.114, "c_over_a": 1.63, "mean_u": 0.3766, "least_and_most_buckling_of_a_column_A": [0.57, 0.77], "volume_per_cation_site_A3": 21.8, "by_element": {"Ga": {"coordination": 4.0, "bond_A": 1.94, "bader_charge_e": 1.66}, "B": {"coordination": 4.0, "bond_A": 1.653, "bader_charge_e": 2.21}, "N": {"coordination": 3.8, "bond_A": 1.902, "bader_charge_e": -1.7}}}, "r²SCAN": {"a_A": 3.144, "c_A": 5.124}, "PBEsol": {"a_A": 3.142, "c_A": 5.124}, "LDA": {"a_A": 3.113, "c_A": 5.08}, "gap_eV": {"r²SCAN+rVV10": 2.53, "r²SCAN": 2.52, "PBEsol": 2.05, "LDA": 2.29, "HSE06": 3.43}}, "layered hexagonal (held flat)": {"r²SCAN+rVV10": {"a_A": 3.229, "c_A": 4.895, "c_over_a": 1.516, "mean_u": 0.5, "least_and_most_buckling_of_a_column_A": [0.0, 0.0], "volume_per_cation_site_A3": 22.1, "by_element": {"Ga": {"coordination": 3.4, "bond_A": 1.913, "bader_charge_e": 1.7}, "B": {"coordination": 3.0, "bond_A": 1.513, "bader_charge_e": 2.26}, "N": {"coordination": 3.0, "bond_A": 1.839, "bader_charge_e": -1.73}}}, "r²SCAN": {"a_A": 3.227, "c_A": 4.967}, "PBEsol": {"a_A": 3.235, "c_A": 4.908}, "LDA": {"a_A": 3.208, "c_A": 4.849}, "gap_eV": {"r²SCAN+rVV10": 2.23, "r²SCAN": 2.23, "PBEsol": 1.75, "LDA": 2.01, "HSE06": 3.08}, "last_filled_and_first_empty_levels'_shifts_from_the_wurtzite_phase_eV": {"HSE06": [0.19, -0.16]}}, "rock salt": {"search": "PET-MAD relaxed 27 starts, of which 0 kept this phase, and r²SCAN+rVV10 refined 2.", "not_found": "In r²SCAN+rVV10 it distorted past our own limit of 0.40 Å rms. It ended 0.62 Å rms from that lattice's sites. That end lies at +808.3 meV per formula unit from the wurtzite phase."}, "zinc blende": {"search": "PET-MAD relaxed 51 starts, of which 51 kept this phase, and r²SCAN+rVV10 refined 2.", "r²SCAN+rVV10": {"a_A": 4.435, "volume_per_cation_site_A3": 21.8, "by_element": {"Ga": {"coordination": 4.0, "bond_A": 1.94, "bader_charge_e": 1.65}, "B": {"coordination": 3.9, "bond_A": 1.651, "bader_charge_e": 2.19}, "N": {"coordination": 3.8, "bond_A": 1.903, "bader_charge_e": -1.69}}}, "r²SCAN": {"a_A": 4.444}, "PBEsol": {"a_A": 4.442}, "LDA": {"a_A": 4.402}, "gap_eV": {"r²SCAN+rVV10": 2.35, "r²SCAN": 2.34, "PBEsol": 1.89, "LDA": 2.13, "HSE06": 3.24}, "last_filled_and_first_empty_levels'_shifts_from_the_wurtzite_phase_eV": {"HSE06": [0.01, -0.18]}}}, "r²SCAN+rVV10_structure_of_the_wurtzite_phase": {"cell_A": [[9.412, 0.0, 0.0], [0.0, 10.868, 0.0], [0.0, 0.0, 10.228]], "fractional_positions": {"Ga": "0.0005 0.9973 0.0003; 0.1684 0.2477 0.0009; 0.9975 0.1658 0.2498; 0.1691 0.4152 0.2506; 0.0044 0.9996 0.5006; 0.1695 0.2423 0.4998; 0.9990 0.1652 0.7515; 0.1720 0.4142 0.7503; 0.0006 0.5001 0.0006; 0.1680 0.7516 0.0002; 0.9959 0.6671 0.2508; 0.1719 0.9190 0.2565; 0.0032 0.5009 0.5012; 0.1730 0.7546 0.5007; 0.9992 0.6676 0.7507; 0.1723 0.9178 0.7431; 0.3347 0.9996 0.9983; 0.4991 0.2536 0.9928; 0.3379 0.1626 0.2548; 0.5023 0.4226 0.2485; 0.4978 0.2491 0.5055; 0.3367 0.1695 0.7437; 0.3366 0.4981 0.9926; 0.5040 0.7497 0.0056; 0.3389 0.6639 0.2495; 0.5006 0.9142 0.2559; 0.3376 0.4965 0.5063; 0.4981 0.7534 0.4928; 0.3401 0.6618 0.7507; 0.4972 0.9173 0.7430; 0.6650 0.0000 0.9996; 0.8329 0.2516 0.0015; 0.6651 0.1693 0.2500; 0.8292 0.4256 0.2514; 0.6606 0.0024 0.5010; 0.8334 0.2521 0.5003; 0.6640 0.1737 0.7509; 0.8263 0.4177 0.7503; 0.6625 0.5031 0.9990; 0.8281 0.7468 0.0060; 0.8276 0.9112 0.2512; 0.6595 0.5013 0.4988; 0.8290 0.7473 0.4938; 0.6610 0.6611 0.7484; 0.8300 0.9139 0.7499", "B": "0.3355 0.0013 0.5009; 0.5000 0.4169 0.7491; 0.6647 0.6670 0.2502", "N": "0.9986 0.9950 0.1912; 0.1694 0.2460 0.1911; 0.9985 0.1661 0.4381; 0.1705 0.4126 0.4411; 0.9988 0.9971 0.6892; 0.1655 0.2482 0.6878; 0.9992 0.1657 0.9409; 0.1664 0.4150 0.9387; 0.0019 0.5000 0.1898; 0.1682 0.7516 0.1911; 0.0038 0.6703 0.4392; 0.1909 0.9291 0.4484; 0.0007 0.4994 0.6905; 0.1709 0.7464 0.6896; 0.9987 0.6683 0.9413; 0.1686 0.9176 0.9335; 0.3372 0.9974 0.1856; 0.4998 0.2548 0.1845; 0.3365 0.1438 0.4480; 0.4977 0.4125 0.4347; 0.3360 0.0036 0.6627; 0.5000 0.2741 0.6965; 0.3341 0.1651 0.9333; 0.5016 0.4176 0.9130; 0.3340 0.4990 0.1824; 0.5225 0.7404 0.1989; 0.3334 0.6626 0.4387; 0.4775 0.9285 0.4467; 0.3566 0.4877 0.6980; 0.5010 0.7498 0.6820; 0.3360 0.6679 0.9403; 0.4993 0.9150 0.9345; 0.6646 0.0009 0.1900; 0.8315 0.2557 0.1905; 0.6652 0.1691 0.4396; 0.8318 0.4211 0.4411; 0.6649 0.0046 0.6895; 0.8341 0.2510 0.6890; 0.6669 0.1671 0.9391; 0.8310 0.4188 0.9401; 0.6645 0.5242 0.1938; 0.8093 0.7375 0.1981; 0.6627 0.6674 0.4137; 0.8314 0.9172 0.4401; 0.6426 0.4891 0.6929; 0.8284 0.7451 0.6842; 0.6652 0.6671 0.9348; 0.8320 0.9138 0.9405"}}, "run_times": ["one phase's search with PET-MAD, and its r²SCAN+rVV10 relaxations in our DFT code, 3 runs (96 atoms): 131 to 859 s each on 4 vCPUs (AMD EPYC).", "one phase's search with PET-MAD, and its r²SCAN+rVV10 relaxations in our DFT code, 3 runs (96 atoms): 112 to 555 s each on 8 vCPUs (AMD EPYC).", "one route's r²SCAN+rVV10 relaxations and elastic bands in our DFT code, with starts and steps from PET-MAD (96 atoms): 897 s on 4 vCPUs (AMD EPYC).", "r²SCAN+rVV10 single points in our DFT code, with a search for lower electronic states and Bader charges (96 atoms): 200 s on 16 vCPUs (AMD EPYC).", "the phases, bands and saddle relaxed again in r²SCAN, in our DFT code, with steps from PET-MAD (96 atoms): 507 s on 8 vCPUs (AMD EPYC).", "r²SCAN single points in our DFT code, with a search for lower electronic states (96 atoms): 47 s on 16 vCPUs (AMD EPYC).", "the phases, bands and saddle relaxed again in PBEsol, in our DFT code, with steps from PET-MAD (96 atoms): 251 s on 8 vCPUs (AMD EPYC).", "PBEsol single points in our DFT code, with a search for lower electronic states (96 atoms): 51 s on 16 vCPUs (Intel Xeon).", "the phases, bands and saddle relaxed again in LDA, in our DFT code, with steps from PET-MAD (96 atoms): 357 s on 8 vCPUs (AMD EPYC).", "LDA single points in our DFT code, with a search for lower electronic states (96 atoms): 47 s on 16 vCPUs (AMD EPYC).", "HSE06 single points in our DFT code, with a search for lower electronic states (96 atoms): 32 s on one H200."]}